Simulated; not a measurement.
{"formula": "NdRh3C", "space_group": "Pm-3m", "property": "orbital make-up of the electronic states", "method": {"name": "r²SCAN, with Löwdin's projections of the states", "program": "our DFT code", "known_error": "In our tests on 61 crystals, our DFT code and VASP agreed within 0.05 eV on a centre and 1 point on a share nine times in ten, but another choice of orbitals often changes a share by 10 to 60% of itself, and typically moves a centre by 0.1 eV, or by 0.3 for an early metal's d and 0.7 for a metal's p."}, "notes": ["Our DFT code projects the states on free atoms' orbitals, made orthogonal by Löwdin's method, and our own script averages over energy, so counts and shares are approximate.", "A shell's centre is the mean energy of the middle 80% of its filled states, over all its element's atoms, and its marks are the means around their 10% and 90% points. Its count includes its share of the bonds, so a formally empty shell has one too.", "Energies are from the Fermi level, and states are counted down to −12 eV, or −17 for Nd 5d and C 2p. A shell may have gaps between its marks, so its centre is a mean and needn't be a level. Weight in a distant band can pull a mark far out, and the centre too.", "Densities of states are of both spins, and are converged to about 5%, except beside narrow peaks and in dips. Those at the Fermi level are averaged over about 0.1 eV, so beside a steep edge they take in its tail.", "The rest of the states lies in shells that aren't named, such as most elements' outer s, or in no orbital, as between the atoms. Most metals' empty p shells aren't projected on, so their neighbours' counts and shares take in part of that weight.", "The d shell of Nd is wide enough to take in part of the neighbours' states, so its weight in the filled states and at the Fermi level can be too high.", "The remaining notes are on the crystal's structure and ground state.", "Nd is calculated as trivalent, with its 4f electrons held in the core, so their moment and levels are left out. Its PAW file is pslibrary's, regenerated with an added f projector that was set by agreement with VASP."], "structure": {"cell": {"a": 4.204}, "sites": [["Nd", "1a", 0, 0, 0], ["Rh", "3c", 0, 0.5, 0.5], ["C", "1b", 0.5, 0.5, 0.5]], "relaxed_in": "r²SCAN", "starting_structure": "a calculated one from the Materials Project"}, "values": {"filled_shells": {"Nd 5d": {"electrons_per_atom": 2.1, "centre_eV": -3.33, "lower_mark_eV": -5.4, "upper_mark_eV": -1.6}, "Rh 4d": {"electrons_per_atom": 8.1, "centre_eV": -2.89, "lower_mark_eV": -5.3, "upper_mark_eV": -1.2}, "C 2p": {"electrons_per_atom": 3.1, "centre_eV": -5.77, "lower_mark_eV": -7.3, "upper_mark_eV": -2.9}}, "states_at_the_fermi_level_per_eV_per_atom": 0.13, "mean_states_per_eV_per_atom_in_ranges_from_the_fermi_level": {"−1.5 to 0 eV": 0.5, "−0.3 to 0 eV": 0.096, "0 to 0.3 eV": 0.21, "0 to 1.5 eV": 0.56}, "shares_at_the_fermi_level_percent": {"Rh 4d": 71, "C 2p": 15, "Nd 5d": 4, "the rest": 11}, "states_at_the_fermi_level_per_eV_per_atom_of_its_element": {"Nd 5d": 0.024, "Rh 4d": 0.16, "C 2p": 0.099}}, "ground_state": {"method": "r²SCAN", "program": "our DFT code", "energy_above_hull_meV_per_atom": 0, "magnetic_order_without_4f_moments": "none"}, "notes_on_the_results": {"notes": ["Within 1.5 eV of the Fermi level the density of states, per eV and atom and averaged over about 0.1 eV, is highest (0.89) at the lower end of that range. Within 1.5 eV of the Fermi level it is lowest (0.097) at −0.20 eV."]}, "run_times": {"this_property": ["Our DFT code, r²SCAN single point with density of states (5 atoms, 9×9×9 k-mesh, 16×16×16 k-mesh for the density of states): 12 s on 4 vCPUs (AMD EPYC)."]}}